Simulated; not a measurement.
{"formula": "MgGa4Al", "space_group": "P6/mmm", "property": "optical response and colour of a metal", "method": {"name": "r²SCAN", "program": "dft", "known_error": "In our tests on 21 metals, its reflectance near 633 nm missed the measured one by 4 percentage points in the median, but by 19 to 28 in copper, TiN and AuAl₂, and in an earlier test by 38 in VN."}, "notes": ["The spectrum is that of independent particles, without local fields or spin–orbit coupling. The free electrons' damping isn't calculated, but taken as 0.1 eV. The transitions between bands are smeared by 0.1 eV, and their lifetimes, which would smooth peaks and dips, are left out.", "A reflectance is a flat surface's at normal incidence, and the colour is that of its mirror reflection in daylight. They and ε are means over polarisations. The film is free-standing and has that mean ε, and the sunlight is AM1.5G. The sphere is far smaller than the wavelength, and a value for a range is a mean over photon energy. The dip is the lowest clear local minimum from 390 to 750 nm, and its place is only rough.", "The lowest plasmon is taken as the first energy at which ε₁ rises through zero with an ε₂ under 2, or under 5 if that zero is sharp. The strongest peak of energy loss can lie far higher. Over 8 eV ε₁ often grazes zero, so the plasmon can be many eV wide, and another zero could have counted. Its energy hasn't been tested against measurement."], "structure": {"cell": {"a": 4.555, "c": 5.865}, "sites": [["Mg", "1a", 0, 0, 0], ["Ga", "4h", "1/3", "2/3", 0.2618], ["Al", "1b", 0, 0, 0.5]], "relaxed_in": "r²SCAN", "starting_structure": "a calculated one from the Alexandria database"}, "values": {"unscreened_plasma_energy_of_free_electrons_eV": 10.27, "least_unscreened_plasma_energy_over_polarisations_eV": 9.15, "polarisation_of_plasmon_and_onset": "across c", "lowest_plasmon_eV": 14.35, "interband_onset_eV": null, "reflectance_percent": {"450 nm": 85, "550 nm": 91, "633 nm": 91, "650 nm": 91}, "permittivity_at_633_nm": {"ε1": -49, "ε2": 16}, "dip_in_reflectance": {"wavelength_nm": 450, "reflectance_percent": 85}, "interband_ε2": {"0.5 eV": 112, "0.75 eV": 175, "1 eV": 75, "1.25 eV": 55, "1.5 eV": 28, "2 eV": 14, "3 eV": 7.8, "5 eV": 1.5}, "plasmonic_quality_−ε1/ε2_at_633_nm": 3.0, "colour_CIELAB": {"L*": 96, "a*": -1, "b*": 3, "C*": 3}, "sunlight_absorbed_by_an_opaque_piece_percent": 9, "daylight_through_a_10_nm_film_percent": 11, "width_of_hyperbolic_range_eV": 0.0, "absorption_of_a_small_sphere_in_water_um2_per_um3": {"400 to 700 nm": 3.9, "700 to 1350 nm": 0.6}, "mean_interband_ε2_from_800_to_2500_nm": 94}, "ground_state": {"method": "r²SCAN", "program": "dft", "energy_above_hull_meV_per_atom": 118, "magnetic_order": "none"}, "notes_on_the_results": {"notes": ["The free electrons' plasma energy is 10.27 eV (10.8 across c and 9.1 along c). The plasmon is given for light polarised across c, where the crystal conducts best. With the transitions between bands, the lowest plasmon lies at 14.35 eV, where that polarisation's ε₁ rises through zero and ε₂, with the free electrons' part, is 0.05.", "For light polarised across c, the ε₂ of the transitions between bands is already over 1 at 0.3 eV, the lowest energy that is looked at, so no onset is given. But it falls under 1 higher up. Counting only energies below 5 eV, it stays there longest from 4.72 eV, and that stretch lasts up to 18 eV, as far as is looked. A clear window, in which it stays under 1 just above the plasmon, is looked for only where the plasmon lies under 5 eV.", "At 633 nm, depending on the polarisation, it reflects 93% across c and 87% along c, a contrast of 6 points.", "The absorption of a small sphere of it in water has no strong, clear peak between 0.5 and 5 eV, but rises to 31 μm² per μm³ by 5 eV. The sphere's plasmon needs ε₁ near −3.5 and a small ε₂.", "The remaining notes are on the crystal's structure and ground state.", "The crystal's relaxation began in space group C2/m with 6 atoms in the primitive cell, and ended within 0.03 Å of the higher symmetry of space group P6/mmm."]}, "run_times": {"this_property": ["r²SCAN single point with independent-particle optics (6 atoms, 600 k-points, 32 empty bands, k·p interpolation between the k-points): 30 min on 4 vCPUs (Intel Xeon)."]}}